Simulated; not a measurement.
{"formula": "BaPd(PO4)2", "space_group": "C2/m", "property": "refractive index and optical absorption", "method": {"name": "r²SCAN by independent particles, moved to HSE06's gap, without excitons, local fields, phonons or spin–orbit coupling", "program": "dft", "known_error": "In our tests on 54 crystals with direct gaps over 1.2 eV, it missed the refractive index measured below the gap by 3% on average, while Abbe numbers were about a quarter too high, and absorption near the edge was often only half the measured."}, "notes": ["If this gap lies between the filled and the empty d levels of Pd, excitations within that shell can absorb light far below it.", "The onsets share the error of HSE06's gap. We have no test on such crystals, and in our tests on nine compounds of Pd, Pt or Ir without moments, none an oxide, fluoride or chloride, HSE06 missed the measured gap by 0.3 eV on average, either way.", "Coordinates of k are in the reciprocal axes of the conventional cell.", "The remaining notes are on the crystal's structure and ground state.", "In our tests on compounds of Rh, Ir, Pd, Pt or Au with oxygen or a halogen, the gap in r²SCAN was typically 30 to 50% narrower than HSE06's, which may itself be too wide."], "structure": {"cell": {"a": 7.972, "b": 5.216, "c": 7.779, "beta": 95.59}, "sites": [["Ba", "2a", 0, 0, 0], ["Pd", "2c", 0, 0, 0.5], ["P", "4i", 0.3747, 0, 0.6963], ["O", "4i", 0.2471, 0, 0.5371], ["O", "4i", 0.3152, 0, 0.8753], ["O", "8j", 0.0098, 0.2577, 0.3118]], "relaxed_in": "r²SCAN", "starting_structure": "a calculated one from the Open Quantum Materials Database"}, "values": {"refractive_index_at_long_wavelengths": 2.0, "electronic_permittivity": 3.98, "refractive_index_at_589_nm": 2.1, "refractive_index_at_589_nm_by_polarisation": {"at 34° from a": 2.01, "along b": 2.13, "at 29° from c": 2.15}, "birefringence_at_long_wavelengths": 0.112, "birefringence_at_589_nm": 0.147, "abbe_number": 11, "onset_of_direct_absorption_at_1_per_μm_eV": 3.09, "onset_above_band_gap_eV": 0.49, "onset_of_direct_absorption_at_10_per_μm_eV": 3.68, "direct_absorption_at_589_nm_per_μm": 0, "efficiency_of_an_ideal_solar_cell_0.5_μm_thick_by_direct_absorption_percent": 3.1}, "ground_state": {"method": "r²SCAN", "program": "dft", "energy_above_hull_meV_per_atom": 2, "magnetic_order": "none"}, "notes_on_the_results": {"notes": ["Every transition is moved up by 1.31 eV, which makes the least direct gap 3.00 eV, as in HSE06. The band gap in HSE06 is 2.61 eV, and without phonons nothing is absorbed between the two.", "The transition across r²SCAN's least direct gap, at a point near k = (0.26, 0.49, −0.42), is forbidden or nearly so: its Kane energy 2|p|²/m is under 0.01 eV. No transition at that point up to 3.0 eV higher has a mean Kane energy of 1 eV.", "Some polarisation reaches 1 per μm at 3.08 eV, and at 3.61 eV all of them do, a spread of 0.52 eV. The first polarisation lies along b and the last at 47° from a, 90° apart.", "Up to 10 eV, the mean ε₂, smoothed, has peaks of 0.67 at 3.2 eV and 5.7 at 4.4 eV.", "Sunlight (AM1.5G) offers 5.0 mA/cm² above the band gap of 2.61 eV, of which a film 500 nm thick on a mirror, with no reflection at its front, absorbs 1.5 by direct transitions. With only the radiative loss of a perfect absorber with that gap, a film's efficiency would be 3.1%. With so indirect a gap a real film also absorbs with a phonon's help, as silicon does, and could be far more efficient."]}, "run_times": {"this_property": ["HSE06 single point with band energies (12 atoms, 108 k-points, bands at 9 k-points): 29 s on 16 vCPUs (AMD EPYC).", "r²SCAN single point with independent-particle optics, 2 runs (12 atoms, 108 k-points): 18 s (1 k-point for the optics, 28 empty bands) and 5.6 min (46 empty bands) on 4 vCPUs (AMD EPYC).", "Together these used 31 vCPU-minutes."]}}